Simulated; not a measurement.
{"formula": "Na2UBr6", "space_group": "P-3m1", "property": "magnetic ordering temperature, exchange couplings and magnons", "method": {"name": "r²SCAN+U (U = 1 eV on uranium) fit to collinear orders' energies, with a classical Monte Carlo", "program": "The DFT code and UppASD 6.0.2", "known_error": "Our tests had too few crystals with such spins to give its error."}, "notes": ["These values belong to the calculated collinear order, which may well not be the real one, and another order would have others.", "The couplings are from the energies of collinear orders, with the relaxed crystal held. 10 runs were made, in cells of up to 54 atoms. The k-meshes have 9 to 16 points. The order's distortion, which is averaged out of the structure, is left out of these runs too. It lowers the calculated order, so the model can understate that order's stability and its ordering temperature.", "The Curie–Weiss temperature is much rougher than an ordering temperature, and can have the wrong sign where couplings compete.", "With the same couplings, quantum spins S would have mean-field and Curie–Weiss temperatures (S + 1)/S times as large as these classical ones.", "With a U the couplings and magnons may still be too strong. Classical spins order too low, which can hide that in the temperature.", "An element's sites are numbered as they come in the structure.", "The remaining notes are on the crystal's structure and ground state.", "A real form can lie above another if it is made at high pressure or temperature. DFT can also misrank two forms, as r²SCAN puts rutile above anatase, and hcp Co above bcc.", "The ground state's moments on uranium are the spins alone, without the orbital moments that spin–orbit coupling brings. The real moments on uranium, and their order, may be quite different, or they may vanish.", "In our tests on UO₂, CeO₂ and CeF₃, the gap in r²SCAN+U was about 1 to 3 eV too narrow (against the measured gaps in Chen and Kaltsoyannis, J. Phys. Chem. C 126, 11426, 2022; Lukens et al., Chemical Science, 2023; and Itoh et al., Journal of Luminescence, 2009).", "With spin–orbit coupling a gap in r²SCAN+U is usually too narrow, so it needn't be nearer the real one than the gap without.", "r²SCAN+U can choose the wrong magnetic order, or give one to a crystal that really has none."], "caution": "The crystal's structure or ground state is in some doubt; see the notes after the results.", "structure": {"cell": {"a": 12.527, "c": 6.575}, "sites": [["Na", "6g", 0.3378, 0, 0], ["U", "1a", 0, 0, 0], ["U", "2d", "1/3", "2/3", 0.4994], ["Br", "6i", 0.1067, 0.8933, 0.239], ["Br", "6i", 0.2272, 0.7728, 0.7395], ["Br", "6i", 0.4393, 0.5607, 0.2559]], "relaxed_in": "r²SCAN+U (U = 1 eV on uranium)", "starting_structure": "a measured one from the Crystallography Open Database"}, "values": {"curie_temperature_K": null}, "ground_state": {"method": "r²SCAN+U", "program": "dft", "energy_above_hull_meV_per_atom": 10, "magnetic_order": "ferromagnetic", "kind_of_order_is_decided_in_this_method": false}, "notes_on_the_results": {"notes": ["Because of the f moments of U, none of the figures below is given as a value.", "They are fitted to E = −Σ J e·e over pairs of unit vectors, so a positive J favours parallel spins. There are 5 couplings, out to 7.9 Å, which take in those of longer bonds. Of the couplings, 2 are too small to tell from none, and taken as none. The fit misses the energies by 0.00 meV per spin, where those energies span 0.08 meV per spin. The spins are U1 2.0 and U2 2.0 μB, by the orders' net moments. Spin–orbit coupling is left out, and the functional describes the f moments of U badly, so what follows may be far from the truth. One of the orders lies 0.07 meV per spin below the calculated order.", "The chief couplings in meV, each with the first atom's number of such neighbours: U2–U2 −0.02 (2 at 6.58 Å), −0.02 (3 at 7.23 Å); U1–U2 0.00 (6 at 7.94 Å).", "All of one atom's couplings add up to: U1 +0.02, U2 −0.09 meV.", "Cooled in UppASD, the model ends in another collinear order, 0.07 meV per spin below this order. In that state the U2–U2 pairs at 6.58 Å that are parallel in this order have a mean cosine of −1.00, and the U2–U2 pairs at 7.23 Å that are parallel in this order have a mean cosine of −1.00.", "In a classical Monte Carlo (UppASD) the cooled state orders at 0.27 K, against 0.39 K in mean field. That state isn't the collinear order that was calculated. The Curie–Weiss temperature is −0.19 K.", "The remaining notes are on the crystal's structure and ground state.", "The crystal lies 10 meV per atom above another structure of this formula, one built by analogy with a form of Li₂UBr₆, in space group P-31m.", "The magnetic order is undecided, since the lowest states are too close to rank with confidence.", "An order of the f orbitals shifts atoms by up to 0.02 Å, which is averaged out in the structure that is given."]}, "run_times": {"this_property": ["r²SCAN+U single point, 7 runs (54 atoms, 9 k-points, spin-polarised): 99 s to 5.3 min each on 16 vCPUs (AMD EPYC), summing to 20 min.", "r²SCAN+U single point, 3 runs (27 atoms, 16 k-points, spin-polarised): 3.4 to 5.0 min each on 4 vCPUs (AMD EPYC), summing to 13 min.", "UppASD, classical Heisenberg Monte Carlo temperature scan with the model's ground state (3 spins and 11 couplings per cell, supercells of some thousands of spins): 31 s on 16 vCPUs (AMD EPYC).", "Together these used 6.3 vCPU-hours."]}}